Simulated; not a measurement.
{"material": "amorphous P₀.₇Hf₀.₃O₂.₃₅ on 4H-SiC", "family": "amorphous insulators on GaN and silicon carbide", "design": {"channel": "4H-SiC", "host": "P", "guest": "Hf", "share": 0.3, "nitrogen": 0}, "what": "one periodic stack of amorphous P₀.₇Hf₀.₃O₂.₃₅ and 4H-SiC(0001), with two interfaces", "formula": "Hf9C120H24O80P20Si120", "method": "Quenched from the melt with the learned potential PET-MAD, and partly relaxed in r²SCAN with the channel's inner planes held. The barriers use this stack's line-up, HSE06 edges for the channel, and dielectric-dependent PBE0 edges for the vibrating glass. The channel is two mirrored halves, whose backs are capped with hydrogen and face each other across a gap.", "check_against_measurements": {"summary": "Barriers for holes were compared with 18 photoemission values from three groups, mostly of simple oxides on GaN. A change of insulator within one group's values was 0.63 eV off, against 1.03 eV for predicting no change, but among the metal oxides alone it was hardly better than predicting no change. Barriers for electrons failed the same check (1.6 eV off, no better than no change), and oxynitrides, the interface's own dipole and the other properties are unchecked.", "properties": {"barrier for holes": {"bar": "missed, with an error in a change of 0.63 eV, where 0.5 was allowed and predicting no change gives 1.03", "least_change_taken_as_resolved": "0.65 eV"}}, "failed": {"barrier for electrons": "an error in a change of 1.63 eV, against a bar of 0.50 and 1.60 for predicting no change"}}, "known_limit": "Against 12 measured cases on GaN and SiC, ten of this method's conduction edges were within about 0.8 eV, as often high as low. MgO's was about 3 eV too low, and that of an oxide of Al and Ti 1.5 eV too high. So a change in the barrier for electrons between insulators was no better than predicting none.", "caveats": ["By our own rule, a cell is partly crystallised if its cations' strongest Bragg peak is over half a perfect crystal's. Glassy ones have 0.15 to 0.4 of it, and some lie between.", "The hybrid's gaps of these glasses can miss those of real films by about 2 eV either way. Silica's is 9.9 eV against a measured 8.9 (Afanas'ev and Stesmans, 2000), and MgO's barriers on GaN are 2.3 eV for holes and 0.1 for electrons, against a measured 1.2 and 2.8 (Supardan and colleagues, 2019)."], "quench_ps": 13.8, "partly_crystallised": false, "strongest_bragg_peak_of_the_cations": 0.206, "barriers_ev": {"electrons": 3.314, "holes": 2.457}, "r2scan_gap_at_one_k_point_ev": 1.718, "largest_force_left_ev_angstrom": 0.087, "structure_from_learned_potential": {"lattice_angstrom": [[9.228, 5.328, 0.0], [-9.228, 5.328, 0.0], [0.0, 0.0, 45.338]], "sites_fractional": [["Si", 0.9997, 0.4978, 0.6041], ["Si", 0.1633, 0.8355, 0.6064], ["Si", 0.9911, 0.9968, 0.6066], ["Si", 0.162, 0.3334, 0.6044], ["Si", 0.3328, 0.6699, 0.6059], ["Si", 0.3341, 0.1682, 0.6029], ["Si", 0.5013, 0.5003, 0.6026], ["Si", 0.6617, 0.8281, 0.6043], ["Si", 0.5078, 0.0006, 0.6066], ["Si", 0.6653, 0.3352, 0.6024], ["Si", 0.8324, 0.6717, 0.6071], ["Si", 0.837, 0.1705, 0.6032], ["C", 0.1653, 0.668, 0.5919], ["C", 0.3369, 0.0003, 0.5927], ["C", 0.1638, 0.1655, 0.5921], ["C", 0.3323, 0.5012, 0.592], ["C", 0.4975, 0.8334, 0.5908], ["C", 0.4988, 0.3334, 0.5884], ["C", 0.6663, 0.6648, 0.5898], ["C", 0.8287, 0.9997, 0.5905], ["C", 0.6677, 0.1683, 0.5911], ["C", 0.8341, 0.5031, 0.592], ["C", 0.9986, 0.8349, 0.5912], ["C", 0.0007, 0.3348, 0.5886], ["Si", 0.1664, 0.6671, 0.5496], ["Si", 0.3341, 0.9996, 0.5497], ["Si", 0.1654, 0.166, 0.5495], ["Si", 0.333, 0.5006, 0.5493], ["Si", 0.4993, 0.8336, 0.5492], ["Si", 0.4999, 0.3334, 0.5478], ["Si", 0.6672, 0.6665, 0.5488], ["Si", 0.8327, 0.9997, 0.5491], ["Si", 0.6664, 0.1662, 0.5489], ["Si", 0.8338, 0.5014, 0.5494], ["Si", 0.9994, 0.8335, 0.5497], ["Si", 0.0002, 0.3335, 0.5481], ["C", 0.1667, 0.5, 0.5351], ["C", 0.3333, 0.8333, 0.5351], ["C", 0.1667, 1.0, 0.5351], ["C", 0.3333, 0.3333, 0.5351], ["C", 0.5, 0.6667, 0.5351], ["C", 0.5, 0.1667, 0.5351], ["C", 0.6667, 0.5, 0.5351], ["C", 0.8333, 0.8333, 0.5351], ["C", 0.6667, 1.0, 0.5351], ["C", 0.8333, 0.3333, 0.5351], ["C", 0.0, 0.6667, 0.5351], ["C", 0.0, 0.1667, 0.5351], ["Si", 0.1667, 0.5, 0.4934], ["Si", 0.3333, 0.8333, 0.4934], ["Si", 0.1667, 1.0, 0.4934], ["Si", 0.3333, 0.3333, 0.4934], ["Si", 0.5, 0.6667, 0.4934], ["Si", 0.5, 0.1667, 0.4934], ["Si", 0.6667, 0.5, 0.4934], ["Si", 0.8333, 0.8333, 0.4934], ["Si", 0.6667, 1.0, 0.4934], ["Si", 0.8333, 0.3333, 0.4934], ["Si", 0.0, 0.6667, 0.4934], ["Si", 0.0, 0.1667, 0.4934], ["C", 0.1667, 0.6667, 0.4795], ["C", 0.3333, 0.0, 0.4795], ["C", 0.1667, 0.1667, 0.4795], ["C", 0.3333, 0.5, 0.4795], ["C", 0.5, 0.8333, 0.4795], ["C", 0.5, 0.3333, 0.4795], ["C", 0.6667, 0.6667, 0.4795], ["C", 0.8333, 0.0, 0.4795], ["C", 0.6667, 0.1667, 0.4795], ["C", 0.8333, 0.5, 0.4795], ["C", 0.0, 0.8333, 0.4795], ["C", 0.0, 0.3333, 0.4795], ["Si", 0.1667, 0.6667, 0.4378], ["Si", 0.3333, 0.0, 0.4378], ["Si", 0.1667, 0.1667, 0.4378], ["Si", 0.3333, 0.5, 0.4378], ["Si", 0.5, 0.8333, 0.4378], ["Si", 0.5, 0.3333, 0.4378], ["Si", 0.6667, 0.6667, 0.4378], ["Si", 0.8333, 0.0, 0.4378], ["Si", 0.6667, 0.1667, 0.4378], ["Si", 0.8333, 0.5, 0.4378], ["Si", 0.0, 0.8333, 0.4378], ["Si", 0.0, 0.3333, 0.4378], ["C", 1.0, 0.5, 0.4241], ["C", 0.1667, 0.8333, 0.4241], ["C", 0.0, 0.0, 0.4241], ["C", 0.1667, 0.3333, 0.4241], ["C", 0.3333, 0.6667, 0.4241], ["C", 0.3333, 0.1667, 0.4241], ["C", 0.5, 0.5, 0.4241], ["C", 0.6667, 0.8333, 0.4241], ["C", 0.5, 1.0, 0.4241], ["C", 0.6667, 0.3333, 0.4241], ["C", 0.8333, 0.6667, 0.4241], ["C", 0.8333, 0.1667, 0.4241], ["Si", 1.0, 0.5, 0.3823], ["Si", 0.1667, 0.8333, 0.3823], ["Si", 0.0, 0.0, 0.3823], ["Si", 0.1667, 0.3333, 0.3823], ["Si", 0.3333, 0.6667, 0.3823], ["Si", 0.3333, 0.1667, 0.3823], ["Si", 0.5, 0.5, 0.3823], ["Si", 0.6667, 0.8333, 0.3823], ["Si", 0.5, 1.0, 0.3823], ["Si", 0.6667, 0.3333, 0.3823], ["Si", 0.8333, 0.6667, 0.3823], ["Si", 0.8333, 0.1667, 0.3823], ["C", 0.1667, 0.6667, 0.3684], ["C", 0.3333, 0.0, 0.3684], ["C", 0.1667, 0.1667, 0.3684], ["C", 0.3333, 0.5, 0.3684], ["C", 0.5, 0.8333, 0.3684], ["C", 0.5, 0.3333, 0.3684], ["C", 0.6667, 0.6667, 0.3684], ["C", 0.8333, 0.0, 0.3684], ["C", 0.6667, 0.1667, 0.3684], ["C", 0.8333, 0.5, 0.3684], ["C", 0.0, 0.8333, 0.3684], ["C", 0.0, 0.3333, 0.3684], ["H", 0.1667, 0.6667, 0.3448], ["H", 0.3333, 0.0, 0.3448], ["H", 0.1667, 0.1667, 0.3448], ["H", 0.3333, 0.5, 0.3448], ["H", 0.5, 0.8333, 0.3448], ["H", 0.5, 0.3333, 0.3448], ["H", 0.6667, 0.6667, 0.3448], ["H", 0.8333, 0.0, 0.3448], ["H", 0.6667, 0.1667, 0.3448], ["H", 0.8333, 0.5, 0.3448], ["H", 0.0, 0.8333, 0.3448], ["H", 0.0, 0.3333, 0.3448], ["Si", 0.9984, 0.4972, 0.0005], ["Si", 0.1636, 0.8385, 0.001], ["Si", 0.0025, 0.0024, 0.0017], ["Si", 0.1594, 0.3335, 0.002], ["Si", 0.3356, 0.6765, 0.9986], ["Si", 0.3288, 0.164, 0.0007], ["Si", 0.4978, 0.5038, 0.9992], ["Si", 0.6718, 0.8357, 0.0027], ["Si", 0.5002, 0.9976, 0.9997], ["Si", 0.6679, 0.3382, 0.9992], ["Si", 0.8327, 0.6753, 0.0002], ["Si", 0.8359, 0.1704, 0.0018], ["C", 0.1654, 0.6694, 0.0122], ["C", 0.3352, 0.0009, 0.0141], ["C", 0.1675, 0.1705, 0.0149], ["C", 0.3306, 0.5042, 0.012], ["C", 0.5014, 0.835, 0.0144], ["C", 0.498, 0.3344, 0.0118], ["C", 0.6627, 0.6642, 0.0152], ["C", 0.8376, 0.0051, 0.0149], ["C", 0.6651, 0.1684, 0.0125], ["C", 0.8337, 0.5039, 0.0127], ["C", 0.9999, 0.8363, 0.0156], ["C", 0.9977, 0.3355, 0.0167], ["Si", 0.1665, 0.6671, 0.0551], ["Si", 0.3338, 0.0001, 0.0557], ["Si", 0.1667, 0.1672, 0.0562], ["Si", 0.3334, 0.5016, 0.0551], ["Si", 0.4996, 0.8332, 0.0558], ["Si", 0.4999, 0.3338, 0.055], ["Si", 0.6657, 0.6656, 0.056], ["Si", 0.8347, 0.0011, 0.0562], ["Si", 0.666, 0.1669, 0.0553], ["Si", 0.8334, 0.5006, 0.0552], ["Si", 0.9998, 0.8336, 0.0563], ["Si", 0.9995, 0.3336, 0.0569], ["C", 0.1667, 0.5, 0.0693], ["C", 0.3333, 0.8333, 0.0693], ["C", 0.1667, 1.0, 0.0693], ["C", 0.3333, 0.3333, 0.0693], ["C", 0.5, 0.6667, 0.0693], ["C", 0.5, 0.1667, 0.0693], ["C", 0.6667, 0.5, 0.0693], ["C", 0.8333, 0.8333, 0.0693], ["C", 0.6667, 1.0, 0.0693], ["C", 0.8333, 0.3333, 0.0693], ["C", 0.0, 0.6667, 0.0693], ["C", 0.0, 0.1667, 0.0693], ["Si", 0.1667, 0.5, 0.1111], ["Si", 0.3333, 0.8333, 0.1111], ["Si", 0.1667, 1.0, 0.1111], ["Si", 0.3333, 0.3333, 0.1111], ["Si", 0.5, 0.6667, 0.1111], ["Si", 0.5, 0.1667, 0.1111], ["Si", 0.6667, 0.5, 0.1111], ["Si", 0.8333, 0.8333, 0.1111], ["Si", 0.6667, 1.0, 0.1111], ["Si", 0.8333, 0.3333, 0.1111], ["Si", 0.0, 0.6667, 0.1111], ["Si", 0.0, 0.1667, 0.1111], ["C", 0.1667, 0.6667, 0.125], ["C", 0.3333, 0.0, 0.125], ["C", 0.1667, 0.1667, 0.125], ["C", 0.3333, 0.5, 0.125], ["C", 0.5, 0.8333, 0.125], ["C", 0.5, 0.3333, 0.125], ["C", 0.6667, 0.6667, 0.125], ["C", 0.8333, 0.0, 0.125], ["C", 0.6667, 0.1667, 0.125], ["C", 0.8333, 0.5, 0.125], ["C", 0.0, 0.8333, 0.125], ["C", 0.0, 0.3333, 0.125], ["Si", 0.1667, 0.6667, 0.1666], ["Si", 0.3333, 0.0, 0.1666], ["Si", 0.1667, 0.1667, 0.1666], ["Si", 0.3333, 0.5, 0.1666], ["Si", 0.5, 0.8333, 0.1666], ["Si", 0.5, 0.3333, 0.1666], ["Si", 0.6667, 0.6667, 0.1666], ["Si", 0.8333, 0.0, 0.1666], ["Si", 0.6667, 0.1667, 0.1666], ["Si", 0.8333, 0.5, 0.1666], ["Si", 0.0, 0.8333, 0.1666], ["Si", 0.0, 0.3333, 0.1666], ["C", 1.0, 0.5, 0.1804], ["C", 0.1667, 0.8333, 0.1804], ["C", 0.0, 0.0, 0.1804], ["C", 0.1667, 0.3333, 0.1804], ["C", 0.3333, 0.6667, 0.1804], ["C", 0.3333, 0.1667, 0.1804], ["C", 0.5, 0.5, 0.1804], ["C", 0.6667, 0.8333, 0.1804], ["C", 0.5, 1.0, 0.1804], ["C", 0.6667, 0.3333, 0.1804], ["C", 0.8333, 0.6667, 0.1804], ["C", 0.8333, 0.1667, 0.1804], ["Si", 1.0, 0.5, 0.2221], ["Si", 0.1667, 0.8333, 0.2221], ["Si", 0.0, 0.0, 0.2221], ["Si", 0.1667, 0.3333, 0.2221], ["Si", 0.3333, 0.6667, 0.2221], ["Si", 0.3333, 0.1667, 0.2221], ["Si", 0.5, 0.5, 0.2221], ["Si", 0.6667, 0.8333, 0.2221], ["Si", 0.5, 1.0, 0.2221], ["Si", 0.6667, 0.3333, 0.2221], ["Si", 0.8333, 0.6667, 0.2221], ["Si", 0.8333, 0.1667, 0.2221], ["C", 0.1667, 0.6667, 0.2361], ["C", 0.3333, 0.0, 0.2361], ["C", 0.1667, 0.1667, 0.2361], ["C", 0.3333, 0.5, 0.2361], ["C", 0.5, 0.8333, 0.2361], ["C", 0.5, 0.3333, 0.2361], ["C", 0.6667, 0.6667, 0.2361], ["C", 0.8333, 0.0, 0.2361], ["C", 0.6667, 0.1667, 0.2361], ["C", 0.8333, 0.5, 0.2361], ["C", 0.0, 0.8333, 0.2361], ["C", 0.0, 0.3333, 0.2361], ["H", 0.1667, 0.6667, 0.2597], ["H", 0.3333, 0.0, 0.2597], ["H", 0.1667, 0.1667, 0.2597], ["H", 0.3333, 0.5, 0.2597], ["H", 0.5, 0.8333, 0.2597], ["H", 0.5, 0.3333, 0.2597], ["H", 0.6667, 0.6667, 0.2597], ["H", 0.8333, 0.0, 0.2597], ["H", 0.6667, 0.1667, 0.2597], ["H", 0.8333, 0.5, 0.2597], ["H", 0.0, 0.8333, 0.2597], ["H", 0.0, 0.3333, 0.2597], ["P", 0.3309, 0.6749, 0.6768], ["O", 0.5226, 0.2955, 0.8046], ["O", 0.6942, 0.8459, 0.9684], ["O", 0.3096, 0.2723, 0.7728], ["O", 0.8378, 0.8979, 0.9053], ["O", 0.2997, 0.1362, 0.9648], ["O", 0.9709, 0.8738, 0.694], ["P", 0.9242, 0.6304, 0.74], ["O", 0.9903, 0.3274, 0.6868], ["P", 0.9608, 0.0894, 0.8257], ["P", 0.8577, 0.8777, 0.8723], ["O", 0.9235, 0.4917, 0.8837], ["O", 0.5404, 0.0348, 0.821], ["O", 0.4975, 0.9772, 0.963], ["O", 0.2747, 0.2238, 0.7182], ["O", 0.8698, 0.4723, 0.7537], ["O", 0.4541, 0.8389, 0.686], ["O", 0.5002, 0.3404, 0.9266], ["O", 0.7737, 0.2474, 0.7842], ["P", 0.1848, 0.1832, 0.7453], ["O", 0.1338, 0.3342, 0.6405], ["O", 0.8407, 0.4613, 0.8104], ["O", 0.6462, 0.8026, 0.6387], ["O", 0.3624, 0.1971, 0.6394], ["Hf", 0.201, 0.3951, 0.7886], ["O", 0.5576, 0.8237, 0.9264], ["O", 0.9968, 0.4649, 0.9646], ["Hf", 0.7154, 0.7421, 0.9342], ["O", 0.3342, 0.6792, 0.6417], ["O", 0.1625, 0.8662, 0.9651], ["O", 0.9416, 0.7448, 0.8142], ["O", 0.2847, 0.9824, 0.7027], ["O", 0.3538, 0.8666, 0.9169], ["O", 0.8272, 0.6848, 0.6425], ["O", 0.6675, 0.6599, 0.7016], ["O", 0.9871, 0.3161, 0.9185], ["O", 0.5754, 0.4211, 0.734], ["O", 0.1952, 0.6755, 0.6865], ["O", 0.8327, 0.7043, 0.966], ["Hf", 0.1156, 0.8183, 0.6845], ["O", 0.1023, 0.6256, 0.8435], ["O", 0.2779, 0.0777, 0.8055], ["O", 0.0516, 0.7402, 0.7577], ["O", 0.7034, 0.3012, 0.9108], ["Hf", 0.8055, 0.8357, 0.6689], ["O", 0.317, 0.5996, 0.7684], ["O", 0.5297, 0.9178, 0.8745], ["O", 0.9107, 0.7684, 0.872], ["O", 0.8077, 0.0641, 0.8241], ["P", 0.8875, 0.4071, 0.7831], ["P", 0.4141, 0.9524, 0.8841], ["O", 0.5567, 0.6348, 0.7516], ["P", 0.7798, 0.358, 0.8793], ["P", 0.3929, 0.1921, 0.7862], ["O", 0.501, 0.517, 0.9626], ["P", 0.4679, 0.635, 0.7792], ["O", 0.3685, 0.7238, 0.8346], ["O", 0.987, 0.0006, 0.8037], ["O", 0.9515, 0.6239, 0.7083], ["O", 0.0292, 0.0061, 0.9656], ["P", 0.4455, 0.8432, 0.9408], ["O", 0.6759, 0.345, 0.9626], ["O", 0.3623, 0.568, 0.6895], ["Hf", 0.9076, 0.6123, 0.846], ["O", 0.5039, 0.3297, 0.6832], ["O", 0.7158, 0.82, 0.8557], ["O", 0.4343, 0.137, 0.7589], ["O", 0.1114, 0.0257, 0.7534], ["O", 0.9637, 0.988, 0.6414], ["O", 0.5661, 0.7809, 0.7934], ["O", 0.1039, 0.2641, 0.753], ["O", 0.7655, 0.2287, 0.8626], ["O", 0.4504, 0.1027, 0.8874], ["Hf", 0.0933, 0.8919, 0.7901], ["O", 0.2838, 0.3771, 0.9241], ["O", 0.0429, 0.4461, 0.787], ["O", 0.8593, 0.2014, 0.6392], ["O", 0.5782, 0.1038, 0.6946], ["O", 0.1557, 0.9964, 0.918], ["P", 0.4382, 0.4516, 0.9287], ["O", 0.7211, 0.9825, 0.6813], ["P", 0.6653, 0.396, 0.9308], ["O", 0.9726, 0.0302, 0.8586], ["O", 0.0807, 0.2494, 0.8232], ["O", 0.5391, 0.5862, 0.9114], ["O", 0.2745, 0.8609, 0.8641], ["O", 0.5004, 0.472, 0.6393], ["O", 0.2317, 0.827, 0.8081], ["P", 0.9957, 0.3327, 0.655], ["O", 0.7943, 0.6555, 0.7477], ["O", 0.8558, 0.1924, 0.9659], ["O", 0.5424, 0.0089, 0.643], ["O", 0.1622, 0.8439, 0.6418], ["O", 0.4225, 0.5087, 0.8013], ["P", 0.247, 0.7577, 0.8357], ["O", 0.6385, 0.3341, 0.6389], ["O", 0.6964, 0.4107, 0.8584], ["O", 0.124, 0.3231, 0.9666], ["Hf", 0.6628, 0.2385, 0.823], ["P", 0.993, 0.3243, 0.9501], ["P", 0.5841, 0.9866, 0.6757], ["O", 0.7535, 0.5514, 0.9238], ["P", 0.5016, 0.3357, 0.6508], ["O", 0.9987, 0.4715, 0.6404], ["P", 0.161, 0.0015, 0.9497], ["Hf", 0.5908, 0.8876, 0.8326], ["O", 0.3445, 0.7101, 0.962], ["P", 0.6384, 0.5802, 0.7301], ["Hf", 0.4423, 0.1684, 0.7136]]}, "structure_after_r2scan": {"lattice_angstrom": [[9.228, 5.328, 0.0], [-9.228, 5.328, 0.0], [0.0, 0.0, 45.338]], "sites_fractional": [["Si", 1.0, 0.4963, 0.6038], ["Si", 0.1639, 0.8331, 0.6062], ["Si", 0.9918, 0.9947, 0.606], ["Si", 0.1623, 0.3319, 0.604], ["Si", 0.3337, 0.6683, 0.6053], ["Si", 0.3337, 0.1662, 0.6026], ["Si", 0.5014, 0.4985, 0.6025], ["Si", 0.6626, 0.826, 0.6041], ["Si", 0.5089, 0.9988, 0.6063], ["Si", 0.665, 0.333, 0.6021], ["Si", 0.8329, 0.6689, 0.6062], ["Si", 0.8372, 0.1692, 0.603], ["C", 0.1658, 0.6663, 0.5917], ["C", 0.3372, 0.9987, 0.5927], ["C", 0.1639, 0.1641, 0.5919], ["C", 0.3328, 0.4996, 0.5918], ["C", 0.4986, 0.8319, 0.5907], ["C", 0.4988, 0.3318, 0.5882], ["C", 0.6665, 0.6629, 0.5896], ["C", 0.8293, 0.9985, 0.5905], ["C", 0.668, 0.167, 0.5909], ["C", 0.834, 0.5006, 0.5917], ["C", 0.9996, 0.8332, 0.5909], ["C", 0.0009, 0.3335, 0.5884], ["Si", 0.1663, 0.6667, 0.5496], ["Si", 0.3343, 0.9991, 0.5498], ["Si", 0.1654, 0.1657, 0.5494], ["Si", 0.3331, 0.5002, 0.5493], ["Si", 0.4995, 0.8333, 0.5492], ["Si", 0.4999, 0.3333, 0.5478], ["Si", 0.6671, 0.666, 0.5487], ["Si", 0.8325, 0.9995, 0.5492], ["Si", 0.6666, 0.1661, 0.5489], ["Si", 0.8338, 0.5009, 0.5494], ["Si", 0.9995, 0.8331, 0.5496], ["Si", 0.0002, 0.3333, 0.5481], ["C", 0.1667, 0.5, 0.5351], ["C", 0.3333, 0.8333, 0.5351], ["C", 0.1667, 1.0, 0.5351], ["C", 0.3333, 0.3333, 0.5351], ["C", 0.5, 0.6667, 0.5351], ["C", 0.5, 0.1667, 0.5351], ["C", 0.6667, 0.5, 0.5351], ["C", 0.8333, 0.8333, 0.5351], ["C", 0.6667, 1.0, 0.5351], ["C", 0.8333, 0.3333, 0.5351], ["C", 0.0, 0.6667, 0.5351], ["C", 0.0, 0.1667, 0.5351], ["Si", 0.1667, 0.5, 0.4934], ["Si", 0.3333, 0.8333, 0.4934], ["Si", 0.1667, 1.0, 0.4934], ["Si", 0.3333, 0.3333, 0.4934], ["Si", 0.5, 0.6667, 0.4934], ["Si", 0.5, 0.1667, 0.4934], ["Si", 0.6667, 0.5, 0.4934], ["Si", 0.8333, 0.8333, 0.4934], ["Si", 0.6667, 1.0, 0.4934], ["Si", 0.8333, 0.3333, 0.4934], ["Si", 0.0, 0.6667, 0.4934], ["Si", 0.0, 0.1667, 0.4934], ["C", 0.1667, 0.6667, 0.4795], ["C", 0.3333, 0.0, 0.4795], ["C", 0.1667, 0.1667, 0.4795], ["C", 0.3333, 0.5, 0.4795], ["C", 0.5, 0.8333, 0.4795], ["C", 0.5, 0.3333, 0.4795], ["C", 0.6667, 0.6667, 0.4795], ["C", 0.8333, 0.0, 0.4795], ["C", 0.6667, 0.1667, 0.4795], ["C", 0.8333, 0.5, 0.4795], ["C", 0.0, 0.8333, 0.4795], ["C", 0.0, 0.3333, 0.4795], ["Si", 0.1667, 0.6667, 0.4378], ["Si", 0.3333, 0.0, 0.4378], ["Si", 0.1667, 0.1667, 0.4378], ["Si", 0.3333, 0.5, 0.4378], ["Si", 0.5, 0.8333, 0.4378], ["Si", 0.5, 0.3333, 0.4378], ["Si", 0.6667, 0.6667, 0.4378], ["Si", 0.8333, 0.0, 0.4378], ["Si", 0.6667, 0.1667, 0.4378], ["Si", 0.8333, 0.5, 0.4378], ["Si", 0.0, 0.8333, 0.4378], ["Si", 0.0, 0.3333, 0.4378], ["C", 1.0, 0.5, 0.4241], ["C", 0.1667, 0.8333, 0.4241], ["C", 0.0, 0.0, 0.4241], ["C", 0.1667, 0.3333, 0.4241], ["C", 0.3333, 0.6667, 0.4241], ["C", 0.3333, 0.1667, 0.4241], ["C", 0.5, 0.5, 0.4241], ["C", 0.6667, 0.8333, 0.4241], ["C", 0.5, 1.0, 0.4241], ["C", 0.6667, 0.3333, 0.4241], ["C", 0.8333, 0.6667, 0.4241], ["C", 0.8333, 0.1667, 0.4241], ["Si", 1.0, 0.5, 0.3823], ["Si", 0.1667, 0.8333, 0.3823], ["Si", 0.0, 0.0, 0.3823], ["Si", 0.1667, 0.3333, 0.3823], ["Si", 0.3333, 0.6667, 0.3823], ["Si", 0.3333, 0.1667, 0.3823], ["Si", 0.5, 0.5, 0.3823], ["Si", 0.6667, 0.8333, 0.3823], ["Si", 0.5, 1.0, 0.3823], ["Si", 0.6667, 0.3333, 0.3823], ["Si", 0.8333, 0.6667, 0.3823], ["Si", 0.8333, 0.1667, 0.3823], ["C", 0.1667, 0.6667, 0.3684], ["C", 0.3333, 0.0, 0.3684], ["C", 0.1667, 0.1667, 0.3684], ["C", 0.3333, 0.5, 0.3684], ["C", 0.5, 0.8333, 0.3684], ["C", 0.5, 0.3333, 0.3684], ["C", 0.6667, 0.6667, 0.3684], ["C", 0.8333, 0.0, 0.3684], ["C", 0.6667, 0.1667, 0.3684], ["C", 0.8333, 0.5, 0.3684], ["C", 0.0, 0.8333, 0.3684], ["C", 0.0, 0.3333, 0.3684], ["H", 0.1667, 0.6667, 0.3448], ["H", 0.3333, 0.0, 0.3448], ["H", 0.1667, 0.1667, 0.3448], ["H", 0.3333, 0.5, 0.3448], ["H", 0.5, 0.8333, 0.3448], ["H", 0.5, 0.3333, 0.3448], ["H", 0.6667, 0.6667, 0.3448], ["H", 0.8333, 0.0, 0.3448], ["H", 0.6667, 0.1667, 0.3448], ["H", 0.8333, 0.5, 0.3448], ["H", 0.0, 0.8333, 0.3448], ["H", 0.0, 0.3333, 0.3448], ["Si", 0.9985, 0.4957, 0.0001], ["Si", 0.1639, 0.8369, 0.0005], ["Si", 0.0023, 0.0008, 0.0011], ["Si", 0.1603, 0.3322, 0.0017], ["Si", 0.335, 0.6743, 0.9986], ["Si", 0.3292, 0.1628, 0.0004], ["Si", 0.4989, 0.5022, 0.9987], ["Si", 0.673, 0.835, 0.002], ["Si", 0.5007, 0.9959, 0.9994], ["Si", 0.6684, 0.3365, 0.999], ["Si", 0.8327, 0.6723, 0.9999], ["Si", 0.8361, 0.1688, 0.0015], ["C", 0.1653, 0.668, 0.012], ["C", 0.3357, 0.9995, 0.0138], ["C", 0.1677, 0.1691, 0.0147], ["C", 0.3317, 0.5029, 0.0116], ["C", 0.5018, 0.8334, 0.0141], ["C", 0.4986, 0.3333, 0.0116], ["C", 0.663, 0.6632, 0.0149], ["C", 0.8377, 0.0041, 0.0147], ["C", 0.6653, 0.1669, 0.0122], ["C", 0.834, 0.5019, 0.0127], ["C", 0.9997, 0.8346, 0.0152], ["C", 0.9984, 0.3343, 0.0164], ["Si", 0.1662, 0.6668, 0.055], ["Si", 0.334, 0.9998, 0.0555], ["Si", 0.1665, 0.1669, 0.0559], ["Si", 0.3335, 0.5013, 0.0549], ["Si", 0.4998, 0.8329, 0.0556], ["Si", 0.4998, 0.3335, 0.0549], ["Si", 0.6656, 0.6654, 0.0557], ["Si", 0.8349, 0.001, 0.056], ["Si", 0.666, 0.1665, 0.0551], ["Si", 0.8335, 0.5003, 0.055], ["Si", 0.9997, 0.8334, 0.056], ["Si", 0.9995, 0.3333, 0.0566], ["C", 0.1667, 0.5, 0.0693], ["C", 0.3333, 0.8333, 0.0693], ["C", 0.1667, 1.0, 0.0693], ["C", 0.3333, 0.3333, 0.0693], ["C", 0.5, 0.6667, 0.0693], ["C", 0.5, 0.1667, 0.0693], ["C", 0.6667, 0.5, 0.0693], ["C", 0.8333, 0.8333, 0.0693], ["C", 0.6667, 1.0, 0.0693], ["C", 0.8333, 0.3333, 0.0693], ["C", 0.0, 0.6667, 0.0693], ["C", 0.0, 0.1667, 0.0693], ["Si", 0.1667, 0.5, 0.1111], ["Si", 0.3333, 0.8333, 0.1111], ["Si", 0.1667, 1.0, 0.1111], ["Si", 0.3333, 0.3333, 0.1111], ["Si", 0.5, 0.6667, 0.1111], ["Si", 0.5, 0.1667, 0.1111], ["Si", 0.6667, 0.5, 0.1111], ["Si", 0.8333, 0.8333, 0.1111], ["Si", 0.6667, 1.0, 0.1111], ["Si", 0.8333, 0.3333, 0.1111], ["Si", 0.0, 0.6667, 0.1111], ["Si", 0.0, 0.1667, 0.1111], ["C", 0.1667, 0.6667, 0.125], ["C", 0.3333, 0.0, 0.125], ["C", 0.1667, 0.1667, 0.125], ["C", 0.3333, 0.5, 0.125], ["C", 0.5, 0.8333, 0.125], ["C", 0.5, 0.3333, 0.125], ["C", 0.6667, 0.6667, 0.125], ["C", 0.8333, 0.0, 0.125], ["C", 0.6667, 0.1667, 0.125], ["C", 0.8333, 0.5, 0.125], ["C", 0.0, 0.8333, 0.125], ["C", 0.0, 0.3333, 0.125], ["Si", 0.1667, 0.6667, 0.1666], ["Si", 0.3333, 0.0, 0.1666], ["Si", 0.1667, 0.1667, 0.1666], ["Si", 0.3333, 0.5, 0.1666], ["Si", 0.5, 0.8333, 0.1666], ["Si", 0.5, 0.3333, 0.1666], ["Si", 0.6667, 0.6667, 0.1666], ["Si", 0.8333, 0.0, 0.1666], ["Si", 0.6667, 0.1667, 0.1666], ["Si", 0.8333, 0.5, 0.1666], ["Si", 0.0, 0.8333, 0.1666], ["Si", 0.0, 0.3333, 0.1666], ["C", 1.0, 0.5, 0.1804], ["C", 0.1667, 0.8333, 0.1804], ["C", 0.0, 0.0, 0.1804], ["C", 0.1667, 0.3333, 0.1804], ["C", 0.3333, 0.6667, 0.1804], ["C", 0.3333, 0.1667, 0.1804], ["C", 0.5, 0.5, 0.1804], ["C", 0.6667, 0.8333, 0.1804], ["C", 0.5, 1.0, 0.1804], ["C", 0.6667, 0.3333, 0.1804], ["C", 0.8333, 0.6667, 0.1804], ["C", 0.8333, 0.1667, 0.1804], ["Si", 1.0, 0.5, 0.2221], ["Si", 0.1667, 0.8333, 0.2221], ["Si", 0.0, 0.0, 0.2221], ["Si", 0.1667, 0.3333, 0.2221], ["Si", 0.3333, 0.6667, 0.2221], ["Si", 0.3333, 0.1667, 0.2221], ["Si", 0.5, 0.5, 0.2221], ["Si", 0.6667, 0.8333, 0.2221], ["Si", 0.5, 1.0, 0.2221], ["Si", 0.6667, 0.3333, 0.2221], ["Si", 0.8333, 0.6667, 0.2221], ["Si", 0.8333, 0.1667, 0.2221], ["C", 0.1667, 0.6667, 0.2361], ["C", 0.3333, 0.0, 0.2361], ["C", 0.1667, 0.1667, 0.2361], ["C", 0.3333, 0.5, 0.2361], ["C", 0.5, 0.8333, 0.2361], ["C", 0.5, 0.3333, 0.2361], ["C", 0.6667, 0.6667, 0.2361], ["C", 0.8333, 0.0, 0.2361], ["C", 0.6667, 0.1667, 0.2361], ["C", 0.8333, 0.5, 0.2361], ["C", 0.0, 0.8333, 0.2361], ["C", 0.0, 0.3333, 0.2361], ["H", 0.1667, 0.6667, 0.2597], ["H", 0.3333, 0.0, 0.2597], ["H", 0.1667, 0.1667, 0.2597], ["H", 0.3333, 0.5, 0.2597], ["H", 0.5, 0.8333, 0.2597], ["H", 0.5, 0.3333, 0.2597], ["H", 0.6667, 0.6667, 0.2597], ["H", 0.8333, 0.0, 0.2597], ["H", 0.6667, 0.1667, 0.2597], ["H", 0.8333, 0.5, 0.2597], ["H", 0.0, 0.8333, 0.2597], ["H", 0.0, 0.3333, 0.2597], ["P", 0.3403, 0.6724, 0.6761], ["O", 0.5416, 0.2746, 0.8045], ["O", 0.7017, 0.8459, 0.9678], ["O", 0.3241, 0.2568, 0.7751], ["O", 0.84, 0.876, 0.9057], ["O", 0.3011, 0.1351, 0.9644], ["O", 0.9769, 0.8645, 0.6932], ["P", 0.9384, 0.6182, 0.7403], ["O", 0.9922, 0.3272, 0.6866], ["P", 0.9734, 0.0759, 0.8279], ["P", 0.8698, 0.8618, 0.8731], ["O", 0.9322, 0.4811, 0.8848], ["O", 0.5568, 0.016, 0.8195], ["O", 0.5005, 0.9736, 0.9624], ["O", 0.2836, 0.217, 0.7204], ["O", 0.8925, 0.4625, 0.7543], ["O", 0.4625, 0.8363, 0.6849], ["O", 0.5024, 0.3312, 0.9255], ["O", 0.7938, 0.2342, 0.7841], ["P", 0.1979, 0.1717, 0.748], ["O", 0.1335, 0.3321, 0.6401], ["O", 0.8552, 0.4453, 0.811], ["O", 0.6491, 0.7984, 0.6386], ["O", 0.3612, 0.1946, 0.639], ["Hf", 0.2173, 0.3817, 0.7916], ["O", 0.5529, 0.8078, 0.9269], ["O", 0.997, 0.4627, 0.964], ["Hf", 0.7087, 0.7275, 0.9346], ["O", 0.3357, 0.6782, 0.6411], ["O", 0.1641, 0.8645, 0.9645], ["O", 0.9522, 0.7248, 0.8136], ["O", 0.2943, 0.9811, 0.7011], ["O", 0.3629, 0.8659, 0.916], ["O", 0.8281, 0.6791, 0.6417], ["O", 0.6785, 0.6432, 0.7023], ["O", 0.9906, 0.3116, 0.9184], ["O", 0.5936, 0.4033, 0.7333], ["O", 0.2047, 0.6702, 0.6867], ["O", 0.8297, 0.6931, 0.9654], ["Hf", 0.1236, 0.8118, 0.6845], ["O", 0.1129, 0.6091, 0.8436], ["O", 0.2934, 0.0592, 0.8064], ["O", 0.0671, 0.7335, 0.7569], ["O", 0.707, 0.292, 0.9112], ["Hf", 0.8115, 0.8288, 0.6681], ["O", 0.3341, 0.5835, 0.7701], ["O", 0.5392, 0.9002, 0.8742], ["O", 0.9319, 0.7611, 0.8718], ["O", 0.8204, 0.052, 0.8251], ["P", 0.9061, 0.3947, 0.7838], ["P", 0.4265, 0.9408, 0.8827], ["O", 0.5652, 0.6094, 0.7522], ["P", 0.7898, 0.3466, 0.8801], ["P", 0.4077, 0.1733, 0.787], ["O", 0.505, 0.5136, 0.9615], ["P", 0.4847, 0.6168, 0.7804], ["O", 0.3794, 0.7057, 0.8339], ["O", 0.0007, 0.9852, 0.8065], ["O", 0.9596, 0.6123, 0.7083], ["O", 0.03, 0.0036, 0.9649], ["P", 0.4464, 0.8376, 0.9411], ["O", 0.6764, 0.3418, 0.9624], ["O", 0.3772, 0.5668, 0.6871], ["Hf", 0.9187, 0.5975, 0.8462], ["O", 0.4993, 0.3213, 0.6831], ["O", 0.7313, 0.8022, 0.8551], ["O", 0.4422, 0.1197, 0.7587], ["O", 0.122, 0.013, 0.7549], ["O", 0.9639, 0.9816, 0.6409], ["O", 0.5866, 0.765, 0.7935], ["O", 0.1169, 0.2516, 0.7565], ["O", 0.7804, 0.217, 0.8643], ["O", 0.4661, 0.093, 0.8827], ["Hf", 0.1059, 0.8772, 0.7908], ["O", 0.2842, 0.3618, 0.9233], ["O", 0.062, 0.4362, 0.7881], ["O", 0.8606, 0.201, 0.639], ["O", 0.588, 0.1028, 0.6937], ["O", 0.1607, 0.9977, 0.9177], ["P", 0.4385, 0.4408, 0.9275], ["O", 0.7291, 0.9797, 0.6803], ["P", 0.6678, 0.3888, 0.9304], ["O", 0.9819, 0.019, 0.8609], ["O", 0.0931, 0.2355, 0.8252], ["O", 0.5366, 0.5735, 0.9095], ["O", 0.2866, 0.8461, 0.863], ["O", 0.501, 0.4683, 0.6391], ["O", 0.2419, 0.8056, 0.8073], ["P", 0.9969, 0.332, 0.6548], ["O", 0.8058, 0.6376, 0.7487], ["O", 0.857, 0.1899, 0.9654], ["O", 0.5501, 0.0069, 0.6424], ["O", 0.162, 0.8379, 0.6416], ["O", 0.4423, 0.4942, 0.8031], ["P", 0.2579, 0.7398, 0.8353], ["O", 0.6363, 0.3297, 0.6386], ["O", 0.7081, 0.3962, 0.8582], ["O", 0.1267, 0.3229, 0.9662], ["Hf", 0.6814, 0.2187, 0.8235], ["P", 0.9946, 0.322, 0.9501], ["P", 0.5922, 0.9842, 0.6751], ["O", 0.754, 0.5434, 0.9223], ["P", 0.5001, 0.3314, 0.6507], ["O", 0.9996, 0.4702, 0.6401], ["P", 0.1629, 0.0005, 0.9495], ["Hf", 0.6034, 0.8686, 0.8326], ["O", 0.3406, 0.7066, 0.9618], ["P", 0.6524, 0.5628, 0.7305], ["Hf", 0.4527, 0.1635, 0.7135]]}, "definitions": "The barrier for holes is the channel's valence edge less the insulator's, and that for electrons is the insulator's conduction edge less the channel's. By our own rule, the glass's valence edge passes over one filled level for every 20 anions, which in oxides usually puts it 0.2 to 0.7 eV under the highest, and with nitrogen can put it further. Its conduction edge passes over up to as many empty levels that are spread over fewer than ten atoms.", "run_times": ["r²SCAN and HSE06 on the channel's crystal (8 atoms): 8 s on 16 vCPUs (Intel Xeon).", "melt, quench and vibrations of the glass with PET-MAD, 6 runs (107 atoms): 994 to 3,502 s each on 4 vCPUs (AMD EPYC, Intel Xeon).", "r²SCAN relaxation of the glass in the DFT code, 6 runs (107 atoms): 301 to 985 s each on 16 vCPUs (AMD EPYC, Intel Xeon).", "levels of the glass in the DFT code, once with HSE06 and twice with dielectric-dependent PBE0, 6 runs (107 atoms): 343 to 1,251 s each on 16 vCPUs (AMD EPYC, Intel Xeon).", "melt and quench of the insulator on the channel with PET-MAD, 10 runs (277 atoms): 511 to 1,901 s each on 16 vCPUs (AMD EPYC, Intel Xeon).", "r²SCAN relaxation of the stack in the DFT code, 10 runs (373 atoms): 292 to 598 s each on 16 vCPUs (Intel Xeon)."]}